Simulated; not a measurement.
{"material": "amorphous Al₆₀Si₂₁Ge₁₀Y₉ oxide", "family": "silicate glasses and oxynitrides", "design": {"base": "Al", "second": "Si", "second_percent": 21, "third": "Ge", "third_percent": 10, "fourth": "Y", "fourth_percent": 9, "nitrogen": 0}, "nominal_atomic_percent": {"Al": 22.6, "Ge": 3.77, "O": 62.34, "Si": 7.91, "Y": 3.39}, "method": "The learned potential PET-MAD-S 1.6 cooled 6 melts of about 100 atoms (starting temperature 3100 to 4100 K) at 69 to 91 K/ps, with its pressure corrected to DFT's, to 45% of their starting temperature, and then to 300 K in a few ps. r²SCAN+rVV10 then relaxed each glass's atoms and volume at 0 K. Springs kept the hot anions from pairing. So fast a quench leaves more disorder than a real glass has, and the composition may really crystallise or unmix. VASP then calculated the cells in r²SCAN+rVV10 at one k-point, without spin. A cell counts as relaxed if no force is over 0.15 eV/Å. A learned potential proposes how the ions follow a strain or a field, and directions in which it slides are pinned. That can leave one cell's modulus a fifth too high. The moduli are Voigt's averages, an upper bound. Neighbours are counted within 1.32 times the cation's usual distance to its three nearest anions, and their means are over the cations. The mean bond length averages each kind of bond's median. The formation energy is from the elements' crystals and molecules, whose runs had their own cutoff and k-meshes, with no correction. The electrons' responses are plain r²SCAN's. The spectrum is of independent electrons on a finer mesh, with the empty bands raised by HSE06's shift. Tauc's line is fitted where α is 30,000 to 200,000 per cm, and no gap is given where it ends well below the cells' lowest transitions. The index is at 633 nm, from ε∞ in a finite field, with that spectrum's dispersion.", "check_against_measurements": {"summary": "Against measurements on dense films and bulk glasses of oxides and oxynitrides, this method's mean error, and its root-mean-square error in a change, were: density 1% low and 5% (45 cases); Young's modulus 18% low and 21% (29 cases); index 1% high and 3% (34 cases); dielectric constant κ 3% low and 37% (76 cases); Tauc gap 13% low and 23% (31 cases, and 1 with no value). Over amorphous materials of all sorts, they were 1% high and 2% for 50 bond lengths, and 1% high and 13% for 53 coordination numbers. No formation energy or thermal conductivity was compared.", "properties": {"density": {"bar": "met", "least_change_taken_as_resolved": "12%"}, "Young's modulus": {"bar": "missed, with an error in a change of 21% (23% among films), against a bar of 11% and 64% for predicting no change", "least_change_taken_as_resolved": "26%"}, "refractive index": {"bar": "missed, with an error in a change of 4.1% among films, against a bar of 3.5% and 19% for predicting no change", "least_change_taken_as_resolved": "7%"}, "dielectric constant κ": {"bar": "missed, with an error in a change of 37% (45% among films), against a bar of 15% and 90% for predicting no change", "least_change_taken_as_resolved": "57%"}, "Tauc gap": {"bar": "missed, with an error in a change of 23%, against a bar of 9% and 39% for predicting no change", "least_change_taken_as_resolved": "26%"}, "mean bond length": {"bar": "missed, with an error in a change of 2.7% among films, against a bar of 2% and 22% for predicting no change", "least_change_taken_as_resolved": "4%"}, "mean coordination number": {"bar": "missed, with an error in a change of 13% (15% among films), against a bar of 10% and 69% for predicting no change", "least_change_taken_as_resolved": "17%"}}}, "density_g_per_cm3": {"mean": 3.378, "standard_error": 0.024, "cells": 6}, "youngs_modulus_gpa": {"mean": 121.982, "standard_error": 5.285, "cells": 6}, "refractive_index": {"mean": 1.679, "standard_error": 0.006, "cells": 4}, "static_dielectric_constant": {"mean": 7.805, "standard_error": 0.155, "cells": 4}, "tauc_gap_ev": {"mean": 5.44, "standard_error": 0.197, "cells": 4}, "mean_coordination": {"mean": 4.617, "standard_error": 0.047, "cells": 6}, "mean_bond_length_angstrom": {"mean": 1.838, "standard_error": 0.004, "cells": 6}, "formation_energy_ev_per_atom": {"mean": -3.044, "standard_error": 0.012, "cells": 6}, "reuss_lower_bound_on_youngs_modulus_gpa": 109.964, "neighbours": {"Al": {"O": {"number": 4.596, "median_distance_angstrom": 1.811}}, "Ge": {"O": {"number": 4.261, "median_distance_angstrom": 1.768}}, "O": {"Al": {"number": 1.662, "median_distance_angstrom": 1.811}, "Ge": {"number": 0.261, "median_distance_angstrom": 1.768}, "Si": {"number": 0.513, "median_distance_angstrom": 1.629}, "Y": {"number": 0.351, "median_distance_angstrom": 2.325}}, "Si": {"O": {"number": 4.021, "median_distance_angstrom": 1.629}}, "Y": {"O": {"number": 6.6, "median_distance_angstrom": 2.325}}}, "spectrum": {"note": "Near and below the gap it includes the defect states that so fast a quench leaves.", "photon_energy_ev": [4.4, 4.9, 5.4, 5.9, 6.4, 6.9, 7.4, 7.9, 8.4], "epsilon_2": [0.0, 0.001, 0.007, 0.045, 0.185, 0.37, 0.556, 0.787, 1.06]}, "notes_on_the_results": {"remarks": ["HSE06's highest filled and lowest empty levels at Γ, which may be a defect's, lie 5.54, 5.20, 5.23, 4.76 eV apart in the cells. It puts the six levels on each side of the gap 1.24 eV further apart, on average, than r²SCAN does.", "Tauc's line is fitted to the cells' mean r²SCAN spectrum of independent electrons, raised by that much, where α is 30,000 to 200,000 cm⁻¹. α first reaches 10,000 cm⁻¹ at 6.00 eV and 100,000 cm⁻¹ at 7.35 eV.", "The cells' own indices are 1.692, 1.680, 1.682, 1.664, and those cells' mean density is 3.383 g/cm³."]}, "run_times": ["melt and quench on the learned potential PET-MAD-S 1.6 (with VASP's single points, to correct its pressure), 6 runs (98 to 101 atoms): 6,228 to 6,896 s each on 4 vCPUs (AMD EPYC).", "r²SCAN+rVV10 relaxation in VASP, 6 runs (98 to 101 atoms): 314 to 759 s each on 16 vCPUs (AMD EPYC, Intel Xeon).", "r²SCAN response to a field in VASP, 4 runs (98 to 101 atoms): 580 to 1,502 s each on 16 vCPUs (AMD EPYC, Intel Xeon).", "r²SCAN+rVV10 force constants in VASP, 4 runs (98 to 101 atoms): 905 to 1,277 s each on 16 vCPUs (AMD EPYC, Intel Xeon).", "r²SCAN+rVV10 elastic constants in VASP, 6 runs (98 to 101 atoms): 1,300 to 1,836 s each on 16 vCPUs (AMD EPYC, Intel Xeon).", "HSE06 levels in VASP, 4 runs (98 to 101 atoms): 140 to 209 s each on 16 vCPUs (AMD EPYC, Intel Xeon).", "r²SCAN optical spectrum in VASP, 4 runs (98 to 101 atoms): 367 to 1,618 s each on 16 vCPUs (AMD EPYC, Intel Xeon)."]}